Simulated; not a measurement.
{"formula": "La3Cu3Al8", "space_group": "Immm", "property": "electric field gradients and quadrupole couplings", "method": {"name": "r²SCAN", "program": "dft", "known_error": "In our tests on 74 crystals, 83 quadrupole couplings of various elements lay typically 10% from the measured ones, and within 25% four times in five, though small ones can be far off."}, "notes": ["The gradients are for atoms at rest. Vzz is the tensor's principal value of largest size. A coupling is the size of eQVzz/h, for the isotope's tabulated quadrupole moment Q (Stone, IAEA, INDC(NDS)-0833, 2021). A site's number counts its element's sites in the structure's order."], "caution": "Some of these results are doubtful; see the notes after them.", "values": {"sites": {"La1": {"Vzz_1e21_V_per_m2": -3.67, "asymmetry": 0.7, "isotope": "139La", "quadrupole_coupling_size_MHz": 18.3, "highest_NQR_line_MHz": 3.72}, "La2": {"Vzz_1e21_V_per_m2": 6.42, "asymmetry": 0.13, "isotope": "139La", "quadrupole_coupling_size_MHz": 32.0, "highest_NQR_line_MHz": 6.84}, "Cu1": {"Vzz_1e21_V_per_m2": -3.13, "asymmetry": 0.3, "Vzz_axis": "along c", "isotope": "63Cu", "quadrupole_coupling_size_MHz": 16.6, "highest_NQR_line_MHz": 8.44}, "Cu2": {"Vzz_1e21_V_per_m2": 0.42, "asymmetry": 0.55, "Vzz_axis": "along a", "isotope": "63Cu", "quadrupole_coupling_size_MHz": 2.23, "highest_NQR_line_MHz": 1.17}, "Al1": {"Vzz_1e21_V_per_m2": 1.56, "asymmetry": 0.84, "isotope": "27Al", "quadrupole_coupling_size_MHz": 5.52, "highest_NQR_line_MHz": 1.5}, "Al2": {"Vzz_1e21_V_per_m2": 1.41, "asymmetry": 0.81, "isotope": "27Al", "quadrupole_coupling_size_MHz": 5.0, "highest_NQR_line_MHz": 1.36}}}, "structure": {"cell": {"a": 4.418, "b": 10.044, "c": 12.563}, "sites": [["La", "2a", 0, 0, 0], ["La", "4i", 0, 0, 0.3135], ["Cu", "2d", 0.5, 0, 0.5], ["Cu", "4h", 0, 0.2243, 0.5], ["Al", "8l", 0, 0.2863, 0.1158], ["Al", "8l", 0, 0.3608, 0.3363]], "relaxed_in": "r²SCAN", "starting_structure": "a calculated one from the Alexandria database"}, "ground_state": {"method": "r²SCAN", "program": "dft", "energy_above_hull_meV_per_atom": 114, "magnetic_order": "none"}, "notes_on_the_results": {"notes": ["At Cu2, a coarser mesh of k-points changes the gradient by 18%.", "By Löwdin's projections, Cu1's d orbitals hold 9.70 electrons, and dxy + dx²−y² − (dxz + dyz)/2 − dz² is +0.01, with z along the axis of Vzz; Cu2's d orbitals hold 9.69 electrons, and dxy + dx²−y² − (dxz + dyz)/2 − dz² is +0.01, with z along the axis of Vzz. These counts move charge from anions to cations, so they compare only between sites with like neighbours, and to about 0.03 electron. A positive imbalance makes Vzz more positive, but uneven p orbitals, which aren't counted, often outweigh it.", "At La1, La2, Al1 and Al2, a coarser mesh of k-points may change the gradient by up to a quarter, or by 0.04 × 10²¹ V/m² where it is small.", "Where the asymmetry is near 1, Vzz's sign and axis say little."]}, "run_times": {"this_property": ["r²SCAN single point with electric field gradients, 2 runs (14 atoms): 14 s (324 k-points) and 15 s (675 k-points) on 16 vCPUs (AMD EPYC).", "r²SCAN single point (14 atoms, 324 k-points): 10 s on 16 vCPUs (AMD EPYC).", "Together these used 10 vCPU-minutes."]}}